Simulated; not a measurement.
{"formula": "PbTiO3", "space_group": "P4mm", "property": "a dopant's or impurity's charge states, levels and formation energy", "of": {"defect": "C on O's site", "site": ["O", "2c", 0.5, 0, 0.3487]}, "series": ["Guests on O's site in PbTiO3 (P4mm)", "C on O's site in different crystals"], "results": {"r²SCAN": {"method": {"name": "r²SCAN supercell at one k-point, searched from several starting structures in PBEsol, corrected for its size, and set against HSE06's band edges, with the energies of the states that are stable or nearly so from a larger supercell of 115 atoms", "program": "VASP 6.6.1 for the supercells and the alignment of the band edges, and our DFT code for the host's permittivities, gap in HSE06 and competing phases, with our own scripts for the search, the relaxations and the size correction", "known_error": "As it's run here, against 16 measured levels of s and p elements on a site (12 in Si or Ge), this method was 0.09 eV off on average, or 7% of the gap (34% at worst), where guessing mid-gap is 31% off. That passed our mark. It gave no value for 2 more. The tests of the method as it's run here weren't blind: the calculation, and our rules for which values count, were refined after results on those cases had been seen, though nothing was fitted to them. Formation energies were checked only for 8 interstitial 3d metals in Si, and were 0.43 eV (16%) from measured ones on average, and mostly too low.", "formation_energies": "They are VASP's, all lowered by 0.22 eV, which is our DFT code's difference from it on single points at a charge of +4, each with its own elements. That is because VASP's PAW files here are lighter. At a charge of +6 the shifted energy still lies about 0.21 eV above our DFT code's."}, "values": {"host_band_gap_in_HSE06_eV": 3.06, "stable_charges": [6, 4, -2], "transition_levels": [{"charges": "+6/+4", "above_valence_band_eV": 1.16, "below_conduction_band_eV": 1.9}, {"charges": "+4/-2", "above_valence_band_eV": 1.72, "below_conduction_band_eV": 1.33}], "formation_energy_with_fermi_level_at_valence_band_top_eV": {"+6": -4.46, "+4": -2.15, "+3": 0.32, "+2": 1.58, "+1": 3.39, "0": 5.4, "-1": 6.67, "-2": 8.19}, "formation_energy_with_fermi_level_in_mid_gap_eV": 3.96, "growth_for_these_energies": {"favours_the_defect": "most", "chemical_potentials_from_elements_at_0_K_eV": {"C": 0.0, "O": -2.69}, "in_equilibrium_with": ["elemental C", "elemental Pb", "solid PbTi₃O₇ from the Materials Project"]}, "capture_of_a_carrier": {"charge_before": -1, "captures": "electron", "zero_phonon_line_eV": 1.54, "relaxation_energy_eV": 0.73, "mean_phonon_energy_meV": 56, "huang_rhys_factor": 13.0, "classical_barrier_to_nonradiative_capture_eV": 0.23, "emission_peak_if_radiative_eV": 0.81, "emission_width_at_300_K_eV": 0.53}}, "bader_charges": {"method": "Bader's partition of r²SCAN's density in our DFT code, on VASP's structures and spins, in units of e. They are usually much smaller than formal charges.", "by_the_cell's_charge": {"+6": {"guest": 2.33, "nearest_neighbours": [{"element": "O", "count": 3}]}, "+4": {"guest": 1.15, "nearest_neighbours": [{"element": "O", "count": 2, "mean_charge": -1.23, "in_the_perfect_crystal": -1.18}]}, "−2": {"guest": -1.57, "nearest_neighbours": [{"element": "Pb", "count": 2, "mean_charge": 1.24, "in_the_perfect_crystal": 1.43}, {"element": "Ti", "count": 2, "mean_charge": 2.12, "in_the_perfect_crystal": 2.28}]}}}, "second_code": {"method": "Our DFT code repeated the stable states in r²SCAN as single points on VASP's structures and spins, with its own PAW files and its own energies of the elements. It then searched each for a lower electronic state, with the spin free and the atoms held. The structures, the band edges, any change in a larger supercell and any hydrogen-like estimate are taken from the first calculation, so those aren't checked.", "levels_above_valence_band": {"(+6/+4)": {"VASP_eV": 1.16, "difference_as_percent_of_the_gap": 3.4}, "(+4/−2)": {"VASP_eV": 1.72, "dft_eV": 1.75, "difference_as_percent_of_the_gap": 0.9}}, "formation_energy_from_the_elements_in_mid_gap": {"VASP_eV": 6.88, "dft_eV": 6.66, "difference_as_percent": -3.2}, "search_by_charge": {"+6": "It found no state more than 0.05 eV lower.", "+4": "It found no state more than 0.05 eV lower.", "−2": "It found no state more than 0.05 eV lower."}}}, "HSE06": {"method": {"name": "HSE06 supercell at one k-point, with the atoms relaxed from where r²SCAN left them after a search in PBEsol, and also from where the other hybrid did, and corrected for its size, with r²SCAN's changes of energy in a larger supercell of 115 atoms", "program": "Our DFT code, after the semilocal runs in VASP 6.6.1, with our own scripts for the search, the relaxations and the size correction", "known_error": "As it's run here, against 18 measured levels of s and p elements on a site (13 in Si or Ge), this method was 0.08 eV off on average, or 9% of the gap (36% at worst), and mostly too high, where guessing mid-gap is 32% off. That passed our mark. The tests of the method as it's run here weren't blind: the calculation, and our rules for which values count, were refined after results on those cases had been seen, though nothing was fitted to them."}, "values": {"host_band_gap_eV": 3.12, "stable_charges": [6, 4, -2], "transition_levels": [{"charges": "+6/+4", "above_valence_band_eV": 1.41, "below_conduction_band_eV": 1.7}, {"charges": "+4/-2", "above_valence_band_eV": 1.86, "below_conduction_band_eV": 1.25}]}}, "DD-RSH-CAM": {"method": {"name": "DD-RSH-CAM supercell at one k-point, with the atoms relaxed from where r²SCAN left them after a search in PBEsol, and also from where the other hybrid did, and corrected for its size, with r²SCAN's changes of energy in a larger supercell of 115 atoms", "program": "Our DFT code, after the semilocal runs in VASP 6.6.1, with our own scripts for the search, the relaxations and the size correction", "known_error": "As it's run here, against 16 measured levels of s and p elements on a site (13 in Si or Ge), this method was 0.10 eV off on average, or 10% of the gap (42% at worst), and mostly too high, where guessing mid-gap is 31% off. That passed our mark. It gave no value for 2 more. The tests of the method as it's run here weren't blind: the calculation, and our rules for which values count, were refined after results on those cases had been seen, though nothing was fitted to them."}, "values": {"host_band_gap_eV": 3.86, "stable_charges": [6, 4, -2], "transition_levels": [{"charges": "+6/+4", "above_valence_band_eV": 1.62, "below_conduction_band_eV": 2.24}, {"charges": "+4/-2", "above_valence_band_eV": 2.19, "below_conduction_band_eV": 1.67}]}}}, "formation_energy_from_the_elements_in_mid_gap": {"about": "The guest comes from its element at 0 K, and any atom that it replaces returns to its own, so no compound limits their chemical potentials. The Fermi level is in the middle of HSE06's gap, and each method has its own lowest charge there. The elements have r²SCAN's structures and magnetic orders in each method, but for weak moments and moves worth under 0.05 eV, and any change that r²SCAN found in a larger supercell is added in each. Unless it's noted otherwise, the r²SCAN and rev-vdW-DF2 values are VASP's, shifted by our DFT code's difference from it on single points in r²SCAN. The HSE06 value comes from the same code and supercells as its levels, with no dispersion forces. The rev-vdW-DF2 value comes from single points in VASP on r²SCAN's structures and spins, at each charge within 0.5 eV of the lowest in r²SCAN. HSE06's and rev-vdW-DF2's formation energies haven't been checked against measurements. The shift of VASP's values is 0.22 eV downwards.", "r²SCAN": {"program": "VASP, shifted towards our DFT code", "charge": 4, "energy_eV": 6.66}, "HSE06": {"program": "our DFT code", "charge": 4, "energy_eV": 6.12, "by_charge_with_fermi_level_at_valence_band_top_eV": {"+6": -2.93, "+4": -0.11, "−2": 11.06}}, "rev-vdW-DF2": {"program": "VASP, shifted towards our DFT code", "charge": 4, "energy_eV": 6.8}, "agreement": {"on_the_sign": "they agree", "spread_eV": 0.68, "spread_as_percent_of_the_mean_size": 10}}, "explaining_quantities": {"about": "These are for the first supercell, and the charges that came out stable, except those whose energy is only an estimate. Each functional relaxes from the last one's structure, and stops once it's predicted to gain under 8 meV more (16 in r²SCAN, after its first step), so distances may be a few hundredths of an Å off its own minimum, or still the last one's. One k-point can split bonds that should be equal, by as much as 6% for a soft centre in a narrow gap, and so a splitting of that size doesn't show a real distortion. A guest's move off its site may be false too. Orbitals are Kohn–Sham ones at the supercell's one k-point, which misses the band edges, and count from that functional's own valence-band top with no correction for the cell's charge, so they aren't transition levels. The nearest atoms needn't all be bonded.", "host_band_edges_on_r²SCAN's_structure_with_the_mean_potentials_aligned": {"r²SCAN": {"valence_band_top_eV": 0.0, "conduction_band_bottom_eV": 2.14}, "HSE06": {"valence_band_top_eV": -0.37, "conduction_band_bottom_eV": 2.69}}, "host_static_permittivity_in_r²SCAN_principal_values": [16.8, 52.2, 52.2], "r²SCAN": {"moments_and_shares": "within VASP's atomic spheres", "nearest_atoms_of_the_replaced_atom_Å": {"Ti": [1.97, 1.97]}, "by_charge": {"+6": {"nearest_atoms_Å": {"O": [1.3]}, "guest_off_its_site_Å": 2.28, "largest_move_of_a_host_atom_Å": 1.0, "the_cell's_moment_μB": 0, "highest_filled_orbital": {"eV": -0.51, "percent_on_the_guest": 0}, "lowest_empty_orbital": {"eV": 2.25, "percent_on_the_guest": 0}}, "+4": {"nearest_atoms_Å": {"O": [1.3]}, "guest_off_its_site_Å": 0.91, "largest_move_of_a_host_atom_Å": 1.12, "the_cell's_moment_μB": 0, "highest_filled_orbital": {"eV": -0.43, "percent_on_the_guest": 8}, "lowest_empty_orbital": {"eV": 2.03, "percent_on_the_guest": 0}}, "-2": {"nearest_atoms_Å": {"Ti": [1.96, 1.97], "Pb": [2.36, 2.36]}, "guest_off_its_site_Å": 0.13, "largest_move_of_a_host_atom_Å": 0.22, "the_cell's_moment_μB": 0, "highest_filled_orbital": {"eV": 0.59, "percent_on_the_guest": 26}, "lowest_empty_orbital": {"eV": 2.2, "percent_on_the_guest": 0}}}}, "HSE06": {"moments_and_shares": "Hirshfeld's and Voronoi's, in our DFT code", "nearest_atoms_of_the_replaced_atom_Å": {"Ti": [1.98, 1.98], "Pb": [2.46, 2.46]}, "by_charge": {"+6": {"nearest_atoms_Å": {"Pb": [2.77]}, "guest_off_its_site_Å": 2.13, "largest_move_of_a_host_atom_Å": 1.06, "the_cell's_moment_μB": 0, "highest_filled_orbital": {"eV": -0.54, "percent_on_the_guest": 0}, "lowest_empty_orbital": {"eV": 3.31, "percent_on_the_guest": 0}}, "+4": {"nearest_atoms_Å": {"Ti": [2.26, 2.44]}, "guest_off_its_site_Å": 0.87, "largest_move_of_a_host_atom_Å": 1.13, "the_cell's_moment_μB": 0, "highest_filled_orbital": {"eV": -0.43, "percent_on_the_guest": 14}, "lowest_empty_orbital": {"eV": 3.02, "percent_on_the_guest": 0}}, "-2": {"nearest_atoms_Å": {"Ti": [1.97, 1.97], "Pb": [2.35, 2.35]}, "guest_off_its_site_Å": 0.14, "largest_move_of_a_host_atom_Å": 0.21, "the_cell's_moment_μB": 0, "highest_filled_orbital": {"eV": 0.66, "percent_on_the_guest": 39}, "lowest_empty_orbital": {"eV": 3.18, "percent_on_the_guest": 1}}}}, "DD-RSH-CAM": {"moments_and_shares": "Hirshfeld's and Voronoi's, in our DFT code", "nearest_atoms_of_the_replaced_atom_Å": {"Ti": [1.98, 1.98], "Pb": [2.45, 2.45]}, "by_charge": {"+6": {"nearest_atoms_Å": {"Pb": [2.78]}, "guest_off_its_site_Å": 2.07, "largest_move_of_a_host_atom_Å": 1.08, "the_cell's_moment_μB": 0, "highest_filled_orbital": {"eV": -0.53, "percent_on_the_guest": 0}, "lowest_empty_orbital": {"eV": 4.05, "percent_on_the_guest": 0}}, "+4": {"nearest_atoms_Å": {"Ti": [2.28, 2.44]}, "guest_off_its_site_Å": 0.83, "largest_move_of_a_host_atom_Å": 1.15, "the_cell's_moment_μB": 0, "highest_filled_orbital": {"eV": -0.43, "percent_on_the_guest": 13}, "lowest_empty_orbital": {"eV": 3.73, "percent_on_the_guest": 0}}, "-2": {"nearest_atoms_Å": {"Ti": [1.98, 1.98], "Pb": [2.35, 2.35]}, "guest_off_its_site_Å": 0.16, "largest_move_of_a_host_atom_Å": 0.21, "the_cell's_moment_μB": 0, "highest_filled_orbital": {"eV": 0.75, "percent_on_the_guest": 40}, "lowest_empty_orbital": {"eV": 3.9, "percent_on_the_guest": 1}}}}}, "structure": {"host": {"relaxed_in": "r²SCAN", "relaxed_by": "our DFT code", "cell": {"a": 3.842, "c": 4.483}, "sites": [["Pb", "1a", 0, 0, 0], ["Ti", "1b", 0.5, 0.5, 0.4515], ["O", "1b", 0.5, 0.5, 0.8398], ["O", "2c", 0.5, 0, 0.3487]], "starting_structure": "a measured one from the Crystallography Open Database"}, "defect_in_r²SCAN": {"supercell_vectors_Å": [[7.685, -3.842, 4.483], [3.842, 7.685, -4.483], [-3.842, 7.685, 4.483]], "the_16_nearest_atoms_from_the_guest_by_charge_Å": {"+6": [["O", -0.61, -1.13, -0.03], ["O", -0.55, 1.16, -0.01], ["O", 1.29, -0.03, -0.04], ["Ti", 1.73, 2.04, 0.23], ["Pb", -0.43, -0.02, -2.69], ["Ti", 1.74, -2.11, 0.13], ["Pb", -0.39, -0.06, 2.92], ["Ti", -2.42, 2.04, 0.24], ["O", 1.54, -2.06, 1.9], ["Ti", -2.4, -2.1, 0.23], ["O", 1.62, 1.93, 2.0], ["O", 1.53, -1.93, -2.24], ["O", 1.56, 1.88, -2.29], ["O", -2.38, 1.84, 1.99], ["O", -2.36, -1.94, 1.99], ["O", -2.24, -1.94, -2.32]], "+4": [["O", 0.0, 1.13, 0.62], ["O", 0.02, -1.07, 0.73], ["Ti", -0.1, -1.96, -1.09], ["Ti", -0.08, 2.17, -1.11], ["O", -1.98, -1.82, -0.99], ["O", 1.88, -1.87, -1.11], ["Pb", 2.02, 0.08, 2.17], ["O", -1.97, 1.97, -1.0], ["Pb", -2.14, 0.07, 2.06], ["O", 1.86, 2.04, -1.1], ["Pb", 2.1, 0.09, -2.68], ["O", -0.04, -1.75, -3.01], ["Pb", -2.25, 0.15, -2.67], ["O", -0.06, 1.98, -3.04], ["O", -0.05, 0.08, 3.68], ["O", 3.77, 0.09, -0.92]], "-2": [["Ti", -0.01, 1.92, 0.41], ["Ti", 0.0, -1.92, 0.43], ["Pb", -1.75, -0.01, -1.59], ["Pb", 1.76, 0.0, -1.58], ["O", -1.94, 2.04, -0.1], ["O", 1.95, -2.04, -0.07], ["O", 1.95, 2.05, -0.07], ["O", -1.95, -2.05, -0.09], ["O", 0.0, 2.01, 2.21], ["O", 0.02, -2.0, 2.23], ["O", 0.01, -1.96, -2.44], ["O", 0.0, 1.97, -2.44], ["Pb", 1.86, 0.0, 2.7], ["Pb", -1.88, 0.01, 2.71], ["O", 3.79, 0.01, -0.08], ["O", -3.8, -0.01, -0.1]]}}}, "notes": {"on all the methods": ["Charges from +6 to −2 were calculated, in a supercell of 60 atoms whose images lie 9.7 Å apart. There, at one mean-value k-point, away from Γ, VASP relaxed 161 defect structures with PBEsol, and then, with r²SCAN, the best at each charge that the defect held. A relaxation stops, often at its first step in the second functional, once it is predicted to gain under 4 meV more in the first or 8 meV in the second (16 after its first step), and that gain is counted. One that runs out of steps may have up to 50 meV left. The size correction (after Kumagai and Oba) uses a static permittivity of 17 to 52 by axis. Of the structures in PBEsol, 56 began from random distortions on the reported site, at charges of +6, +4, +2, +1, −1 and −2, and two of these came to no usable end. Where PBEsol left other forms near the best there, the lowest few were relaxed in r²SCAN too. Last, twelve in PBEsol began from the best structure of a nearby charge. That stage found no clearly lower state that is counted. Since the first supercell's size can decide between close structures, one more of them, at a charge of +6, was relaxed in r²SCAN in a larger one too. No clearly lower state came of that. Each of two sites of O had its own search through the charges. The numbers here are for the site O2, on which the defect costs least in r²SCAN, to within 0.05 eV, at a charge of +4.", "The levels on the other site are only for information, and are from r²SCAN's energies in the first supercell, counted from HSE06's valence-band top.", "At a charge of +6 it has moved so far that it is really an interstitial beside a vacancy.", "Only the nearest neighbours are listed, so longer bonds may be left out.", "An element's sites are numbered in the order in which the structure lists them.", "Every value leaves out spin–orbit coupling, which in r²SCAN narrows the host's gap by 0.02 eV (1%).", "The host was relaxed with its symmetry kept. On a coarser k-mesh that both codes took, VASP's gap with the supercell's PAW files differs from our DFT code's in HSE06 by −0.065 eV (−2.1%), and in DD-RSH-CAM by −0.062 eV (−1.7%). The conduction-band bottom is set by our DFT code's gap, so depths below it from VASP's cells would change by as much against VASP's own.", "DD-RSH-CAM's share of exact exchange comes from the electronic permittivity in r²SCAN, and wasn't made self-consistent. Fitted to the screening in the random-phase approximation on r²SCAN's bands, its inverse range is 1.40 Å⁻¹.", "The search can still miss a lower structure. In 91 settled defects of a random sample, twelve further random starting structures at each charge that they held lowered the least energy at some Fermi level by over 0.1 eV in 11, in r²SCAN's first supercell. The median of those falls was 0.4 eV (17% of the gap), and the largest 1.9 eV. Counting unstable charges too, 27 of 424 states fell by over 0.1 eV. This record's values include no such further random structures.", "To scale any error here, 0.1 eV is 3.3% of this crystal's gap in HSE06. The tests and other runs of ours that the methods' notes cite mostly used earlier builds of the programs."], "on r²SCAN": ["Aligned by the mean electrostatic potential, HSE06's valence-band top lies 0.37 eV below r²SCAN's, and its conduction-band bottom 0.55 eV above r²SCAN's, whose gap is 2.14 eV with the supercell's settings. Unless it is said below, a deep level stays put while those edges move, so its depth changes by that edge's shift.", "With r²SCAN, VASP also relaxed the states that are stable or nearly so in a larger supercell, of 115 atoms whose images lie 12.2 Å apart, and corrected them likewise. That changed their energies by +0.11 eV at +6, −0.57 eV at +5, −0.35 eV at +4, −0.31 eV at +3, −0.21 eV at +2, −0.10 eV at +1, −0.02 eV at 0, 0.00 eV at −1 and 0.00 eV at −2. The results include those changes, while the structures and the relaxation that follows a capture are the first cell's. Any other charge takes the change of the nearest one that was repeated. Counting from the valence-band top, the first cell alone gave (+6/+4) at 1.39 eV; (+4/−2) at 1.66 eV. A still larger cell might move (+6/+4) and the formation energy by up to as much again, either way.", "The level (+6/+4) takes more than one electron at once (negative U), and there the charge +5 lies 1.21 eV higher. The level (+4/−2) takes more than one electron at once (negative U), and there the charge +3 lies 0.75 eV higher, +2 lies 0.28 eV higher, +1 lies 0.37 eV higher, 0 lies 0.65 eV higher and −1 lies 0.20 eV higher.", "At a charge of −2, it has 2 Ti at 1.97 Å and 2 Pb at 2.36 Å, where O had 2 Ti at 1.98 Å and 2 Pb at 2.48 Å.", "At a charge of −1 the defect can capture an electron from the conduction-band bottom, which frees 1.54 eV. The atoms then move, by 2.3 amu^½ Å in mass-weighted distance, and give 0.73 eV to phonons, so the emission peaks at 0.81 eV. Of that relaxation, 0.29 eV is the correction for the cell's size, mostly for the ions' polarisation beyond it. The motion and its forces are only those within the cell. By the forces that set off that motion, the phonons' mean energy is 56 meV, and so the Huang–Rhys factor is 13. That makes the band 0.47 eV wide at half its height in the cold, and 0.53 eV at 300 K. The two states' parabolas cross 0.23 eV up, which is the classical barrier to capture without light. Any error in HSE06's gap passes into these energies. This capture is at the level (−1/−2), 1.52 eV above the valence-band top and 1.54 eV below the conduction-band bottom. That isn't among the levels above, since the state at a charge of −1 misses being stable by 0.20 eV where it comes nearest. In that state, with one unpaired electron and 49% of the atoms' spin on one C, it has 2 Ti at 2.03 Å and 1 Pb at 2.47 Å, where O had 2 Ti at 1.98 Å and 1 Pb at 2.48 Å. Stiff modes rule the phonons' mean energy, so the Huang–Rhys factor is a lower bound. In our tests of an earlier version of this method in GaN, emission peaks were 0.15 to 0.9 eV too low, or 4 to 26% of its gap.", "At a charge of +6 the correction for the cell's size is 1.5 eV. It takes the charge as a point, and hasn't been tested here at so high a charge, so what rests on that state is less sure than usual.", "With the Fermi level at the valence-band top, the formation energy is −2.09 eV at a charge of +5. By these runs that charge is never stable.", "O₂ is taken as no richer than at 1000 K and 1 bar, and all else is at 0 K. With the Fermi level less than 0.74 eV above the valence-band top its energy is below zero, so it would form until it had pushed the Fermi level back.", "In such a compound of Pb and Ti, HSE06's gap may be too wide as well as too narrow, and the levels' depths err with it. The edges' error also passes into the formation energies of charged states, and of those with a shallow or localised carrier.", "The chemical potentials rest on energies at 0 K in r²SCAN, by our DFT code, of the elements, the host and any competing phases, each relaxed within its symmetry and searched for lower magnetic states in small cells. Those phases were picked from lists of known and predicted crystals by earlier calculations and learned potentials' estimates, so one may have been missed. Unmeasured cells that seem to be only the host with a little of the guest weren't counted."], "on HSE06": ["Our DFT code then relaxed the perfect cell and ten of the defect's structures in HSE06, on the same lattice. The perfect cell's atoms moved by up to 0.04 Å, which gained 0.22 eV, and the defect's structures were given the same moves beforehand. The valence-band top and the gap of 3.12 eV are HSE06's by our DFT code for the crystal's own cell, whose atoms were relaxed likewise, but on a k-mesh and with its symmetry kept. That widened the gap by 0.06 eV.", "At each structure's end our DFT code searched for a lower electronic state, with the net spin free. The atoms were held in that search, so it can miss a state that is lower only once they have moved. For the states that count it found none more than 0.03 eV lower.", "At a charge of +6 the defect was also relaxed from the structure and spin that it has in DD-RSH-CAM, which gave the state that counts, whose gain on relaxing is from there.", "With r²SCAN, VASP also relaxed the states that are stable or nearly so in a larger supercell, of 115 atoms whose images lie 12.2 Å apart, and corrected them likewise. That changed their energies by +0.11 eV at +6, −0.57 eV at +5, −0.35 eV at +4, −0.31 eV at +3, −0.21 eV at +2, −0.10 eV at +1, −0.02 eV at 0, 0.00 eV at −1 and 0.00 eV at −2. HSE06 wasn't run in that cell, and its energies at those charges are given the same changes. A still larger cell might move a level by up to as much again, either way. Any other charge takes the change of the nearest one that was repeated.", "As the Fermi level rises through the gap, the defect's charge goes from +6 to +4, then −2. (+6/+4) lies 1.41 eV above the valence-band top and 1.70 eV below the conduction-band bottom. It takes more than one electron at once (negative U), and there the charge +5 lies 1.38 eV higher. (+4/−2) lies 1.86 eV above the valence-band top and 1.25 eV below the conduction-band bottom. It takes more than one electron at once (negative U), and there the charge +3 lies 0.89 eV higher, +2 lies 0.34 eV higher, +1 lies 0.44 eV higher, 0 lies 0.64 eV higher and −1 lies 0.34 eV higher.", "Counting from the valence-band top, the study from r²SCAN's energies, in HSE06's gap of 3.06 eV on r²SCAN's structure, has (+6/+4) at 1.16 eV; (+4/−2) at 1.72 eV.", "At a charge of −2, it has 2 Ti at 1.97 Å and 2 Pb at 2.35 Å, where O had 2 Ti at 1.98 Å and 2 Pb at 2.45 Å.", "At a charge of +2 it can rearrange, but the best such structure that was found misses being stable by 0.34 eV where it comes nearest: it has 1 O at 1.24 Å and 2 Ti at 2.14 Å, where O had 2 Ti at 1.98 Å, and lies 0.3 Å off the site, and one O atom has moved 1.4 Å towards the defect's site.", "The defect's own relaxation in HSE06 gained 0.05 eV at +6, 0.10 eV at +5, 0.06 eV at +4, 0.04 eV at +3, 0.03 eV at +2, 0.02 eV at +1, 0.02 eV at 0, 0.01 eV at −1 and 0.01 eV at −2.", "The following capture's numbers are only for information, and aren't settled, since one of its two states isn't counted as stable. At a charge of −1 the defect can capture an electron from the conduction-band bottom, which frees 1.60 eV. The atoms then move, by 2.2 amu^½ Å in mass-weighted distance, and give 0.73 eV to phonons, so the emission peaks at 0.86 eV. Of that relaxation, 0.28 eV is the correction for the cell's size, mostly for the ions' polarisation beyond it. The motion and its forces are only those within the cell. By the forces that set off that motion, the phonons' mean energy is 56 meV, and so the Huang–Rhys factor is 13. That makes the band 0.48 eV wide at half its height in the cold, and 0.54 eV at 300 K. The two states' parabolas cross 0.25 eV up, which is the classical barrier to capture without light. Any error in HSE06's gap passes into these energies. This capture is at the level (−1/−2), 1.52 eV above the valence-band top and 1.60 eV below the conduction-band bottom. That isn't among the levels above, since the state at a charge of −1 misses being stable by 0.34 eV where it comes nearest. In that state, with one unpaired electron and 49% of the atoms' spin on one C, it has 2 Ti at 2.04 Å and 2 Pb at 2.43 Å, where O had 2 Ti at 1.98 Å and 2 Pb at 2.45 Å.", "At a charge of +6 the correction for the cell's size is 1.3 eV. It takes the charge as a point, and hasn't been tested here at so high a charge, so what rests on that state is less sure than usual.", "In such a compound of Pb and Ti, HSE06's gap may be too wide as well as too narrow, and the levels' depths err with it."], "on DD-RSH-CAM": ["Our DFT code then relaxed the perfect cell and ten of the defect's structures in DD-RSH-CAM, on the same lattice. The perfect cell's atoms moved by up to 0.05 Å, which gained 0.43 eV, and the defect's structures were given the same moves beforehand. The valence-band top and the gap of 3.86 eV are DD-RSH-CAM's by our DFT code for the crystal's own cell, whose atoms were relaxed likewise, but on a k-mesh and with its symmetry kept. That widened the gap by 0.10 eV. DD-RSH-CAM's share of exact exchange falls from 100% at short range to 17% at long range, which is the inverse of the crystal's electronic permittivity, and is half way between at 0.3 Å. Where a band edge is made of d levels whose shell isn't full, DD-RSH-CAM's gap can be far too wide: by 1 to 3 eV in the monoxides from MnO to NiO (Liu et al., 2020, J. Phys.: Condens. Matter 32, 015502). In our tests it is 0.7 eV too wide in TiO₂, whose shell is empty, and in LiCoO₂, whose cobalt has no moment, it is 6.5 eV where HSE06 gives 4.2.", "At each structure's end our DFT code searched for a lower electronic state, with the net spin free. The atoms were held in that search, so it can miss a state that is lower only once they have moved. For the states that count it found none more than 0.03 eV lower.", "At a charge of +6 the defect was also relaxed from the structure and spin that it has in HSE06, which gave no clearly lower state that it holds tightly.", "With r²SCAN, VASP also relaxed the states that are stable or nearly so in a larger supercell, of 115 atoms whose images lie 12.2 Å apart, and corrected them likewise. That changed their energies by +0.11 eV at +6, −0.57 eV at +5, −0.35 eV at +4, −0.31 eV at +3, −0.21 eV at +2, −0.10 eV at +1, −0.02 eV at 0, 0.00 eV at −1 and 0.00 eV at −2. DD-RSH-CAM wasn't run in that cell, and its energies at those charges are given the same changes. A still larger cell might move a level by up to as much again, either way. Any other charge takes the change of the nearest one that was repeated.", "As the Fermi level rises through the gap, the defect's charge goes from +6 to +4, then −2. (+6/+4) lies 1.62 eV above the valence-band top and 2.24 eV below the conduction-band bottom. It takes more than one electron at once (negative U), and there the charge +3 lies 1.01 eV higher, +2 lies 0.41 eV higher, +1 lies 0.47 eV higher, 0 lies 0.68 eV higher and −1 lies 0.36 eV higher.", "Counting from the valence-band top, the study from r²SCAN's energies, in HSE06's gap of 3.1 eV, has (+6/+4) at 1.16 eV; (+4/−2) at 1.72 eV. That puts (+6/+4) 1.90 eV and (+4/−2) 1.33 eV below HSE06's conduction-band bottom.", "At a charge of −2, it has 2 Ti at 1.98 Å and 2 Pb at 2.35 Å, where O had 2 Ti at 1.98 Å and 2 Pb at 2.44 Å.", "At a charge of +2 it can rearrange, but the best such structure that was found misses being stable by 0.41 eV where it comes nearest: it has 1 O at 1.23 Å and 2 Ti at 2.15 Å, where O had 2 Ti at 1.98 Å, and lies 0.3 Å off the site, and one O atom has moved 1.4 Å towards the defect's site.", "The defect's own relaxation in DD-RSH-CAM gained 0.25 eV at +6, 0.21 eV at +5, 0.14 eV at +4, 0.10 eV at +3, 0.06 eV at +2, 0.05 eV at +1, 0.05 eV at 0, 0.01 eV at −1 and 0.02 eV at −2.", "The following capture's numbers are only for information, and aren't settled, since one of its two states isn't counted as stable. At a charge of −1 the defect can capture an electron from the conduction-band bottom, which frees 2.03 eV. The atoms then move, by 2.2 amu^½ Å in mass-weighted distance, and give 0.78 eV to phonons, so the emission peaks at 1.25 eV. Of that relaxation, 0.29 eV is the correction for the cell's size, mostly for the ions' polarisation beyond it. The motion and its forces are only those within the cell. By the forces that set off that motion, the phonons' mean energy is 57 meV, and so the Huang–Rhys factor is 14. That makes the band 0.49 eV wide at half its height in the cold, and 0.55 eV at 300 K. The two states' parabolas cross 0.50 eV up, which is the classical barrier to capture without light. Any error in DD-RSH-CAM's gap passes into these energies. This capture is at the level (−1/−2), 1.83 eV above the valence-band top and 2.03 eV below the conduction-band bottom. That isn't among the levels above, since the state at a charge of −1 misses being stable by 0.36 eV where it comes nearest. In that state, with one unpaired electron and 50% of the atoms' spin on one C, it has 2 Ti at 2.05 Å and 2 Pb at 2.43 Å, where O had 2 Ti at 1.98 Å and 2 Pb at 2.44 Å.", "At a charge of +6 the correction for the cell's size is 1.3 eV. It takes the charge as a point, and hasn't been tested here at so high a charge, so what rests on that state is less sure than usual."]}, "run_times": ["HSE06 single point, with a search for lower states, in our DFT code, 2 runs (60 atoms): 239 to 268 s each on 8 vCPUs (AMD EPYC, Intel Xeon).", "HSE06 relaxation, with a search for lower states, in our DFT code, 11 runs (60 atoms): 445 to 1,260 s each on 8 vCPUs (AMD EPYC, Intel Xeon).", "HSE06 band edges of the host in our DFT code (5 atoms): 8 s on 16 vCPUs (AMD EPYC).", "HSE06 relaxation of the host's own cell in our DFT code (5 atoms): 46 s on 8 vCPUs (Intel Xeon).", "HSE06 band edges of the host in our DFT code (5 atoms): 23 s on 8 vCPUs (Intel Xeon).", "DD-RSH-CAM single point, with a search for lower states, in our DFT code, 2 runs (60 atoms): 360 to 494 s each on 8 vCPUs (AMD EPYC, Intel Xeon).", "DD-RSH-CAM relaxation, with a search for lower states, in our DFT code, 12 runs (60 atoms): 577 to 3,997 s each on 8 vCPUs (AMD EPYC, Intel Xeon).", "DD-RSH-CAM band edges of the host in our DFT code (5 atoms): 13 s on 16 vCPUs (AMD EPYC).", "DD-RSH-CAM relaxation of the host's own cell in our DFT code (5 atoms): 74 s on 8 vCPUs (Intel Xeon).", "DD-RSH-CAM band edges of the host in our DFT code (5 atoms): 29 s on 8 vCPUs (AMD EPYC).", "HSE06 single point of a reference in our DFT code, 2 runs (2 to 4 atoms): 10 to 24 s each on 8 vCPUs (AMD EPYC).", "r²SCAN single point, with a search for lower states, in our DFT code, 4 runs (60 atoms): 52 to 131 s each on 8 vCPUs (AMD EPYC, Intel Xeon).", "r²SCAN single point of a reference in our DFT code, 2 runs (2 to 4 atoms): 4 to 9 s each on 8 vCPUs (AMD EPYC)."]}